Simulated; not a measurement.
{"formula": "La6YMg", "space_group": "P4/mmm", "property": "magnetic ground state among collinear orders", "method": {"name": "r²SCAN", "program": "dft", "known_error": "On metals with no moment on V to Ni or in an f shell in our tests, it told rightly whether a magnet has a net moment or is an antiferromagnet in 4 of 7, gave moments to 7 of 18 that have no magnetic order, and made weak magnets' moments several times too large. Its competing phases and elements may have used any of our builds. Put on one zero, their energies agreed within 0.13 meV per atom in nine of ten, but about one magnetic run in fifty ended in another state."}, "notes": ["The moments are spins alone, and a site's is that within a sphere whose radius is about 0.4 of its atom's shortest bond.", "A label such as La2 counts that element's sites, in the structure's order."], "caution": "Some of these results are doubtful; see the notes after them.", "structure": {"cell": {"a": 5.229, "c": 10.527}, "sites": [["La", "1a", 0, 0, 0], ["La", "1b", 0, 0, 0.5], ["La", "4i", 0, 0.5, 0.2531], ["Y", "1c", 0.5, 0.5, 0], ["Mg", "1d", 0.5, 0.5, 0.5]], "relaxed_in": "r²SCAN", "starting_structure": "a calculated one from the Alexandria database"}, "values": {"magnetic_order": "antiferromagnetic", "kind_of_order_is_decided_in_this_method": true, "net_moment_μB_per_formula_unit": 0.0, "site_moments_μB": {"La2": [0.56, -0.56]}, "list_of_orders": [{"order": "the ground state's order (spins opposed in all of the La2–La2 pairs at 5.18 Å and all at 10.48 Å)", "energy_meV_per_magnetic_atom": -119}, {"order": "spins opposed in none of the La2–La2 pairs at 5.18 Å and all at 10.48 Å", "energy_meV_per_magnetic_atom": -54}, {"order": "no moments", "energy_meV_per_magnetic_atom": 0}]}, "ground_state": {"method": "r²SCAN", "program": "dft", "energy_above_hull_meV_per_atom": 26}, "notes_on_the_results": {"notes": ["By their coarse meshes of k-points, the list's energies can be several meV off.", "Spins are opposed in all of the La2–La2 pairs at 5.23 Å and in none at 7.39 Å. The spins form alternating (111) layers, 3.5 Å apart. Only some starts reach its moments, and DFT often gives such a metal moments that the real one lacks, so this one's may not be real.", "This is the lowest state found from nine collinear starts. The list's distances and energies, per magnetic atom, are from rougher runs with fewer k-points, on the structure relaxed from parallel spins. With the two compared states relaxed and with the full k-points, this state lies 127 meV per magnetic atom below the state without moments. The atoms that count as magnetic here are 1/6 of the La."]}}